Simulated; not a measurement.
{"formula": "HfTiN2Br2", "space_group": "Pmm2", "property": "relaxed structure and formation energy", "method": {"name": "r²SCAN+rVV10", "program": "dft", "known_error": "On layered crystals in our tests, it missed measured formation enthalpies by 0.08 eV per atom and volumes by 1.9% on average. Its competing phases and elements may have used any of our builds. Put on one zero, their energies agreed within 0.13 meV per atom in nine of ten, but about one magnetic run in fifty ended in another state."}, "notes": ["A learned potential took the relaxation's first steps, and DFT finished it. No distortion of lower symmetry was looked for, except any that an order of spins or orbitals brings, so the crystal may be unstable against one.", "The values with spin–orbit coupling rest on a further run, with no atom moved. All the others leave it out.", "The hull is built from a list of measured and predicted phases of these elements, in the same method. Most of those were relaxed by a learned potential and then loosely by DFT, which in a few left the potential's cell as it was.", "In our tests the cohesive energies of 22 transition metals missed by 0.4 eV per atom on average, and a compound carries its elements' errors in proportion.", "A label such as N1 counts that element's sites, in the structure's order.", "Our list of phases has no other structure of this formula, so none was compared.", "The gap in r²SCAN+rVV10 is typically 20 to 30% too narrow, by our tests."], "structure": {"cell": {"a": 3.46, "b": 4.008, "c": 8.49}, "sites": [["Hf", "1a", 0, 0, 0], ["Ti", "1d", 0.5, 0.5, 0.1912], ["N", "1b", 0, 0.5, 0.0677], ["N", "1c", 0.5, 0, 0.1423], ["Br", "1b", 0, 0.5, 0.4234], ["Br", "1c", 0.5, 0, 0.7544]], "relaxed_in": "r²SCAN+rVV10", "before_relaxation": {"source": "a calculated one from the Open Quantum Materials Database", "space_group": "Pmm2", "cell": {"a": 3.468, "b": 4.05, "c": 8.58}, "sites": [["Hf", "1a", 0, 0, 0], ["Ti", "1d", 0.5, 0.5, 0.187], ["N", "1b", 0, 0.5, 0.0627], ["N", "1c", 0.5, 0, 0.1412], ["Br", "1b", 0, 0.5, 0.417], ["Br", "1c", 0.5, 0, 0.7561]]}}, "values": {"formation_energy_eV_per_atom": -1.756, "energy_above_hull_meV_per_atom": 37, "cohesive_energy_eV_per_atom": 5.78, "band_gap_eV": 1.3, "gap_is_direct": true, "least_direct_gap_eV": 1.3, "density_g_per_cm3": 5.84, "volume_Å3_per_atom": 19.63, "magnetic_order": "none", "formation_energy_with_spin_orbit_eV_per_atom": -1.754, "band_gap_with_spin_orbit_eV": 1.31, "least_direct_gap_with_spin_orbit_eV": 1.31, "dimensions_of_bonding": 2, "is_polar": true, "nearest_neighbours_Å": {"Ti–N": 2.02, "Hf–N": 2.08, "Ti–Br": 2.62, "Hf–Br": 2.71}, "neighbours": {"Hf": "4 N (2 at 2.08 and 2 at 2.11 Å) and 2 Br at 2.71 Å", "Ti": "4 N (2 at 2.02 and 2 at 2.05 Å) and 2 Br at 2.62 Å", "N1": "2 Ti at 2.02 Å and 2 Hf at 2.08 Å", "N2": "2 Ti at 2.05 Å and 2 Hf at 2.11 Å", "Br1": "2 Ti at 2.62 Å (83° apart)", "Br2": "2 Hf at 2.71 Å (79° apart)"}, "shortest_distances_of_other_pairs_Å": {"Hf–Ti": 3.11, "Hf–Hf": 3.46, "Ti–Ti": 3.46}, "lowest_mixture_of_other_formulas": [{"formula": "HfNBr", "space_group": "R-3m", "share_of_atoms": 0.5, "formation_energy_eV_per_atom": -1.947, "structure_is_from": "the Materials Project"}, {"formula": "TiNBr", "space_group": "Pmmn", "share_of_atoms": 0.5, "formation_energy_eV_per_atom": -1.641, "structure_is_from": "the Materials Project"}], "energy_above_that_mixture_meV_per_atom": 37}, "notes_on_the_results": {"notes": ["Through its 4 N and 2 Br, Hf shares edges with 2 Hf and 4 Ti, and corners with 2 Hf (Hf–N–Hf 148°). Through its 4 N and 2 Br, Ti shares edges with 4 Hf and 2 Ti, and corners with 2 Ti (Ti–N–Ti 157°).", "The strongest bonds, judged by their lengths, form layers, and the shortest contact between those is Br–Br at 3.86 Å.", "The formation energy is relative to hcp Hf, ω-Ti (lower in r²SCAN+rVV10 than its usual form), N₂ molecules and solid Br₂.", "No moments survive from a start with parallel spins.", "The band gap is direct, at Γ."]}, "run_times": {"relaxation_and_ground_state": ["The learned potential PET-MAD, first guess at the structure, which DFT may not use (6 atoms): 12 s on 4 vCPUs (AMD EPYC).", "r²SCAN+rVV10 single point, 2 runs (6 atoms): 8 s (48 k-points) and 13 s (80 k-points, spin-polarised) on 4 vCPUs.", "r²SCAN+rVV10 relaxation (6 atoms, 80 k-points, 8 steps): 22 s on 4 vCPUs (Intel Xeon).", "r²SCAN+rVV10 relaxation (6 atoms, 336 k-points, 5 steps): 14 s on 16 vCPUs (AMD EPYC).", "r²SCAN+rVV10 single point with band energies, 2 runs (6 atoms, 80 k-points): 10 s (bands at 5 k-points) and 14 s (bands at 120 k-points) on 4 vCPUs (Intel Xeon).", "r²SCAN+rVV10+SOC single point with band energies (6 atoms, 48 k-points, bands at 12 k-points): 16 s on 4 vCPUs (Intel Xeon).", "Together these used 10 vCPU-minutes."]}}